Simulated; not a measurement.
{"material": "amorphous SiO₂ on 3C-SiC", "family": "amorphous insulators on silicon, germanium and other cubic channels", "design": {"channel": "3C-SiC", "host": "Si", "guest": null, "share": 0.5, "nitrogen": 0}, "what": "one periodic stack of amorphous SiO₂ and 3C-SiC(001), with two interfaces", "formula": "C60O82Si101", "method": "A stack is periodic, with two abrupt interfaces on 3C-SiC(001), and has no native oxide, interlayer, hydrogen or fixed charge. Both of the channel's faces end in Si. The insulator has just enough extra anions to take the electrons of the faces' cut bonds. The insulator was melted and quenched between the faces by the learned potential PET-MAD, with every mass set to 25 u, under restraints that keep the channel whole, its back bonds free of anions, the anions apart and the film unpolarised. Then r²SCAN relaxed it for up to about eight steps at one k-point, with the channel's inner planes held, and lined up the two sides by the potentials at their atoms. The insulator's edges are medians over 6 cells of the glass alone, which PET-MAD quenched and r²SCAN relaxed. They are from PBE0 with 1/ε∞ of exact exchange, in one snapshot of PET-MAD's zero-point and 300 K vibrations. The channel's edges are HSE06's at r²SCAN's lattice, with the valence edge raised as spin–orbit coupling raises r²SCAN's. The code is our DFT code, but for the channel's lattice and spin–orbit shift and the glass's ε∞, which are VASP's.", "check_against_measurements": {"summary": "This method failed its check, against internal photoemission from one group on 12 channels and photoemission from seven groups on silicon. Between channels, a change in the insulator's conduction edge over the channel's valence edge was 0.68 eV off (root mean square), where 0.5 was allowed and predicting no change gives 0.70. A change of insulator was 0.69 eV off for electrons, against 0.64, and 0.87 for holes, against 0.92. Without silica, both were about twice as far off as predicting no change. Against internal photoemission, the conduction edges of insulators other than silica lay 0.5 eV too low on silicon, on average, and 0.5 eV too high on germanium. Barriers for holes were 0.7 eV too high on average, and Al₂O₃'s and HfO₂'s on silicon 0.9 to 2.3 eV too high. Nine of the alloy channels weren't compared, SiGe among them. The channel's gap, which the barrier for electrons subtracts, is unchecked, as are the density, the permittivity and the bonds.", "properties": {}}, "caveats": ["The potential feels no long-range field, and it sets where the ions near the interface end up, and so the interface's dipole. Melting eight pairs again in r²SCAN moved their mean barriers by up to 0.7 eV, and the standard errors leave that out.", "A stack has a gap if r²SCAN gives it over 0.3 eV at its one k-point. The others are averaged in, and the mean is unsound if they are the majority.", "By our own rule, a cell is partly crystallised if its cations' strongest Bragg peak is over half a perfect crystal's. Glassy ones have 0.15 to 0.4 of it, and some lie between.", "The hybrid's gaps of these glasses can miss those of real films by about 2 eV either way. Silica's is 9.9 eV against a measured 8.9 (Afanas'ev and Stesmans, 2000)."], "against_photoemission": "In this design's mean, the insulator's conduction edge over the channel's valence edge is 0.31 eV below one group's measured value, and the barrier for holes is 1.24 eV above what follows from that group's gap of the insulator.", "this_stack": {"electron_barrier_ev": 3.734, "hole_barrier_ev": 3.874, "r2scan_gap_at_one_k_point_ev": 2.609}, "mean_of_all_stacks": {"electron_barrier_ev": 3.473, "hole_barrier_ev": 4.136, "percent_with_a_gap": 100.0}, "partly_crystallised": false, "strongest_bragg_peak_of_the_cations": 0.221, "mean_atom_of_the_channel_faces": {"bonds_to_insulator_anions": 2.05, "bonds_to_insulator_cations": 0.0, "bonds_along_the_face": 0.0, "share_with_under_four_bonds": 0.0}, "largest_force_left_ev_angstrom": 0.078, "quench_ps": 13.8, "structure_from_learned_potential": {"lattice_angstrom": [[8.708, 4.354, 0.0], [-4.354, 8.708, 0.0], [0.0, 0.0, 32.363]], "sites_fractional": [["Si", 0.9967, 0.9985, 0.4021], ["Si", 0.2933, 0.1181, 0.4151], ["Si", 0.1805, 0.3961, 0.4018], ["Si", 0.4673, 0.4764, 0.4045], ["Si", 0.4141, 0.8077, 0.4002], ["Si", 0.704, 0.9037, 0.4018], ["Si", 0.6031, 0.1979, 0.4019], ["Si", 0.8933, 0.2996, 0.4023], ["Si", 0.8201, 0.6202, 0.4069], ["Si", 0.1063, 0.7028, 0.4007], ["C", 0.2453, 0.2476, 0.3717], ["C", 0.349, 0.9551, 0.372], ["C", 0.4524, 0.6442, 0.3724], ["C", 0.5433, 0.3464, 0.3693], ["C", 0.6532, 0.0502, 0.3687], ["C", 0.7552, 0.7523, 0.3699], ["C", 0.8436, 0.4576, 0.3727], ["C", 0.9479, 0.1503, 0.3696], ["C", 0.0529, 0.8502, 0.3691], ["C", 0.1478, 0.5515, 0.3689], ["Si", 0.0997, 0.1981, 0.3368], ["Si", 0.2038, 0.9036, 0.3369], ["Si", 0.3004, 0.5993, 0.336], ["Si", 0.3946, 0.2959, 0.3364], ["Si", 0.4987, 0.0017, 0.337], ["Si", 0.603, 0.6976, 0.337], ["Si", 0.6956, 0.403, 0.3374], ["Si", 0.8005, 0.1002, 0.3356], ["Si", 0.902, 0.8003, 0.3355], ["Si", 0.9955, 0.5015, 0.3362], ["C", 0.15, 0.05, 0.3027], ["C", 0.45, 0.15, 0.3027], ["C", 0.35, 0.45, 0.3027], ["C", 0.65, 0.55, 0.3027], ["C", 0.55, 0.85, 0.3027], ["C", 0.85, 0.95, 0.3027], ["C", 0.75, 0.25, 0.3027], ["C", 0.05, 0.35, 0.3027], ["C", 0.95, 0.65, 0.3027], ["C", 0.25, 0.75, 0.3027], ["Si", 0.0, 0.0, 0.2691], ["Si", 0.3, 0.1, 0.2691], ["Si", 0.2, 0.4, 0.2691], ["Si", 0.5, 0.5, 0.2691], ["Si", 0.4, 0.8, 0.2691], ["Si", 0.7, 0.9, 0.2691], ["Si", 0.6, 0.2, 0.2691], ["Si", 0.9, 0.3, 0.2691], ["Si", 0.8, 0.6, 0.2691], ["Si", 0.1, 0.7, 0.2691], ["C", 0.25, 0.25, 0.2354], ["C", 0.35, 0.95, 0.2354], ["C", 0.45, 0.65, 0.2354], ["C", 0.55, 0.35, 0.2354], ["C", 0.65, 0.05, 0.2354], ["C", 0.75, 0.75, 0.2354], ["C", 0.85, 0.45, 0.2354], ["C", 0.95, 0.15, 0.2354], ["C", 0.05, 0.85, 0.2354], ["C", 0.15, 0.55, 0.2354], ["Si", 0.1, 0.2, 0.2018], ["Si", 0.2, 0.9, 0.2018], ["Si", 0.3, 0.6, 0.2018], ["Si", 0.4, 0.3, 0.2018], ["Si", 0.5, 1.0, 0.2018], ["Si", 0.6, 0.7, 0.2018], ["Si", 0.7, 0.4, 0.2018], ["Si", 0.8, 0.1, 0.2018], ["Si", 0.9, 0.8, 0.2018], ["Si", 1.0, 0.5, 0.2018], ["C", 0.15, 0.05, 0.1682], ["C", 0.45, 0.15, 0.1682], ["C", 0.35, 0.45, 0.1682], ["C", 0.65, 0.55, 0.1682], ["C", 0.55, 0.85, 0.1682], ["C", 0.85, 0.95, 0.1682], ["C", 0.75, 0.25, 0.1682], ["C", 0.05, 0.35, 0.1682], ["C", 0.95, 0.65, 0.1682], ["C", 0.25, 0.75, 0.1682], ["Si", 0.0, 0.0, 0.1345], ["Si", 0.3, 0.1, 0.1345], ["Si", 0.2, 0.4, 0.1345], ["Si", 0.5, 0.5, 0.1345], ["Si", 0.4, 0.8, 0.1345], ["Si", 0.7, 0.9, 0.1345], ["Si", 0.6, 0.2, 0.1345], ["Si", 0.9, 0.3, 0.1345], ["Si", 0.8, 0.6, 0.1345], ["Si", 0.1, 0.7, 0.1345], ["C", 0.25, 0.25, 0.1009], ["C", 0.35, 0.95, 0.1009], ["C", 0.45, 0.65, 0.1009], ["C", 0.55, 0.35, 0.1009], ["C", 0.65, 0.05, 0.1009], ["C", 0.75, 0.75, 0.1009], ["C", 0.85, 0.45, 0.1009], ["C", 0.95, 0.15, 0.1009], ["C", 0.05, 0.85, 0.1009], ["C", 0.15, 0.55, 0.1009], ["Si", 0.0988, 0.2004, 0.0682], ["Si", 0.1942, 0.9007, 0.0663], ["Si", 0.301, 0.6002, 0.0664], ["Si", 0.4054, 0.3007, 0.0662], ["Si", 0.5003, 0.9998, 0.0684], ["Si", 0.5987, 0.7, 0.068], ["Si", 0.6938, 0.4014, 0.0666], ["Si", 0.7995, 0.101, 0.0671], ["Si", 0.9045, 0.8013, 0.0669], ["Si", 0.0003, 0.501, 0.0687], ["C", 0.1447, 0.0536, 0.0325], ["C", 0.4525, 0.1464, 0.0334], ["C", 0.3599, 0.4506, 0.0308], ["C", 0.6462, 0.5537, 0.0326], ["C", 0.5489, 0.8502, 0.0354], ["C", 0.8569, 0.9514, 0.0324], ["C", 0.7411, 0.2516, 0.0326], ["C", 0.0493, 0.3514, 0.0363], ["C", 0.9519, 0.6483, 0.0343], ["C", 0.2421, 0.7509, 0.0321], ["Si", 0.9897, 0.0389, 0.9967], ["Si", 0.2989, 0.1014, 0.0017], ["Si", 0.2038, 0.387, 0.0035], ["Si", 0.4996, 0.5349, 0.9941], ["Si", 0.3933, 0.8156, 0.0026], ["Si", 0.7055, 0.8851, 0.0035], ["Si", 0.6053, 0.1656, 0.998], ["Si", 0.8927, 0.3205, 0.0041], ["Si", 0.8004, 0.6027, 0.0021], ["Si", 0.1011, 0.6698, 0.9982], ["O", 0.2084, 0.6386, 0.9086], ["O", 0.356, 0.5647, 0.7692], ["O", 0.8309, 0.2341, 0.5916], ["O", 0.0964, 0.8796, 0.8858], ["O", 0.9223, 0.7826, 0.6411], ["O", 0.8651, 0.407, 0.6552], ["O", 0.5878, 0.3288, 0.8833], ["Si", 0.2753, 0.2137, 0.5089], ["O", 0.0614, 0.3561, 0.5963], ["O", 0.7313, 0.8226, 0.8639], ["O", 0.2686, 0.1709, 0.8258], ["O", 0.3185, 0.8529, 0.7153], ["Si", 0.62, 0.0554, 0.6871], ["O", 0.2288, 0.3916, 0.8728], ["O", 0.0389, 0.7404, 0.9573], ["O", 0.6797, 0.7282, 0.571], ["O", 0.9727, 0.6583, 0.4279], ["O", 0.2823, 0.3628, 0.5347], ["O", 0.5583, 0.4495, 0.4459], ["Si", 0.6247, 0.0389, 0.7715], ["O", 0.1543, 0.5226, 0.9789], ["Si", 0.2043, 0.5974, 0.7853], ["Si", 0.0074, 0.3508, 0.767], ["O", 0.4039, 0.1254, 0.5257], ["O", 0.2797, 0.2132, 0.7452], ["Si", 0.4399, 0.2345, 0.7339], ["Si", 0.0631, 0.6936, 0.6293], ["O", 0.0361, 0.4563, 0.524], ["O", 0.0226, 0.3675, 0.7175], ["Si", 0.5339, 0.1911, 0.9058], ["Si", 0.6006, 0.5745, 0.4754], ["O", 0.2272, 0.6377, 0.8328], ["O", 0.2644, 0.7514, 0.4316], ["O", 0.1869, 0.9738, 0.7757], ["Si", 0.7912, 0.5388, 0.7715], ["O", 0.6133, 0.9313, 0.5143], ["Si", 0.4535, 0.9697, 0.5277], ["O", 0.826, 0.5027, 0.5832], ["Si", 0.5738, 0.4861, 0.899], ["O", 0.1748, 0.6754, 0.5048], ["O", 0.3471, 0.9578, 0.9774], ["O", 0.1116, 0.4616, 0.7867], ["Si", 0.4821, 0.8281, 0.7182], ["O", 0.9346, 0.1875, 0.9778], ["Si", 0.9496, 0.4878, 0.691], ["O", 0.483, 0.1473, 0.6936], ["Si", 0.1973, 0.1368, 0.7823], ["O", 0.9466, 0.6621, 0.883], ["O", 0.5248, 0.1738, 0.7736], ["Si", 0.8209, 0.0884, 0.6146], ["O", 0.8492, 0.4602, 0.978], ["O", 0.6631, 0.0204, 0.9777], ["O", 0.0429, 0.1985, 0.7823], ["Si", 0.0532, 0.6177, 0.5343], ["O", 0.8498, 0.9492, 0.4258], ["O", 0.1606, 0.8294, 0.6381], ["O", 0.2647, 0.2083, 0.46], ["O", 0.902, 0.6827, 0.527], ["Si", 0.1723, 0.8656, 0.7383], ["Si", 0.6466, 0.8873, 0.5632], ["O", 0.6267, 0.5291, 0.7725], ["O", 0.0251, 0.9854, 0.9511], ["Si", 0.7702, 0.61, 0.5498], ["O", 0.4856, 0.9223, 0.576], ["O", 0.7221, 0.6426, 0.4474], ["O", 0.7058, 0.5649, 0.8819], ["O", 0.966, 0.0489, 0.6371], ["Si", 0.0242, 0.9094, 0.6574], ["O", 0.249, 0.2455, 0.9781], ["O", 0.4382, 0.6817, 0.9762], ["O", 0.5556, 0.855, 0.4249], ["Si", 0.3093, 0.7352, 0.4833], ["O", 0.0365, 0.3524, 0.4262], ["O", 0.6102, 0.0565, 0.8884], ["O", 0.7498, 0.2471, 0.4256], ["O", 0.315, 0.4557, 0.4262], ["O", 0.5526, 0.2264, 0.9548], ["Si", 0.2779, 0.5507, 0.8724], ["O", 0.7139, 0.0301, 0.8132], ["O", 0.7703, 0.9749, 0.5822], ["O", 0.8748, 0.0409, 0.8816], ["Si", 0.0724, 0.7311, 0.9077], ["O", 0.0928, 0.6417, 0.5828], ["Si", 0.0245, 0.0202, 0.902], ["O", 0.8294, 0.6432, 0.8093], ["O", 0.1389, 0.0325, 0.4262], ["O", 0.4678, 0.1418, 0.4258], ["O", 0.4412, 0.5568, 0.8785], ["O", 0.5354, 0.898, 0.7621], ["Si", 0.8972, 0.3763, 0.6071], ["O", 0.1078, 0.1575, 0.8915], ["O", 0.053, 0.9203, 0.7068], ["O", 0.7141, 0.0611, 0.7292], ["Si", 0.7326, 0.988, 0.8614], ["O", 0.1208, 0.1833, 0.5305], ["O", 0.7505, 0.7448, 0.9778], ["Si", 0.2437, 0.2261, 0.8721], ["O", 0.4737, 0.3909, 0.7213], ["O", 0.4557, 0.6571, 0.4834], ["Si", 0.1206, 0.3398, 0.5495], ["O", 0.8544, 0.5737, 0.7249], ["O", 0.8538, 0.3882, 0.7824], ["Si", 0.8027, 0.6737, 0.8584], ["O", 0.5601, 0.4834, 0.9497], ["O", 0.7052, 0.11, 0.6491], ["O", 0.1325, 0.7181, 0.7586], ["O", 0.3385, 0.886, 0.5012], ["O", 0.5144, 0.6664, 0.7132], ["O", 0.566, 0.8996, 0.6808], ["Si", 0.4929, 0.5373, 0.7434], ["O", 0.6691, 0.5304, 0.5182], ["O", 0.0655, 0.5762, 0.6654], ["O", 0.3715, 0.1739, 0.8994]]}, "structure_after_r2scan": {"lattice_angstrom": [[8.708, 4.354, 0.0], [-4.354, 8.708, 0.0], [0.0, 0.0, 32.363]], "sites_fractional": [["Si", 0.9971, 0.9986, 0.4018], ["Si", 0.2943, 0.1175, 0.4142], ["Si", 0.1821, 0.3957, 0.4015], ["Si", 0.4694, 0.4759, 0.4043], ["Si", 0.415, 0.807, 0.4003], ["Si", 0.7051, 0.9033, 0.4016], ["Si", 0.6044, 0.1979, 0.4015], ["Si", 0.8945, 0.2993, 0.4019], ["Si", 0.8208, 0.6189, 0.4064], ["Si", 0.105, 0.702, 0.4002], ["C", 0.246, 0.2478, 0.3714], ["C", 0.3494, 0.9542, 0.372], ["C", 0.453, 0.6438, 0.3725], ["C", 0.5446, 0.3465, 0.3692], ["C", 0.6537, 0.0497, 0.3686], ["C", 0.7553, 0.7515, 0.3699], ["C", 0.8447, 0.4573, 0.3725], ["C", 0.9484, 0.1501, 0.3693], ["C", 0.0533, 0.8501, 0.369], ["C", 0.149, 0.5517, 0.3688], ["Si", 0.1001, 0.1981, 0.3368], ["Si", 0.2042, 0.9033, 0.3369], ["Si", 0.3014, 0.5993, 0.3361], ["Si", 0.3955, 0.2962, 0.3365], ["Si", 0.4989, 0.0014, 0.3371], ["Si", 0.6031, 0.6975, 0.3371], ["Si", 0.6964, 0.4027, 0.3372], ["Si", 0.8007, 0.1001, 0.3356], ["Si", 0.9019, 0.8, 0.3355], ["Si", 0.9962, 0.5018, 0.3363], ["C", 0.15, 0.05, 0.3027], ["C", 0.45, 0.15, 0.3027], ["C", 0.35, 0.45, 0.3027], ["C", 0.65, 0.55, 0.3027], ["C", 0.55, 0.85, 0.3027], ["C", 0.85, 0.95, 0.3027], ["C", 0.75, 0.25, 0.3027], ["C", 0.05, 0.35, 0.3027], ["C", 0.95, 0.65, 0.3027], ["C", 0.25, 0.75, 0.3027], ["Si", 0.0, 0.0, 0.2691], ["Si", 0.3, 0.1, 0.2691], ["Si", 0.2, 0.4, 0.2691], ["Si", 0.5, 0.5, 0.2691], ["Si", 0.4, 0.8, 0.2691], ["Si", 0.7, 0.9, 0.2691], ["Si", 0.6, 0.2, 0.2691], ["Si", 0.9, 0.3, 0.2691], ["Si", 0.8, 0.6, 0.2691], ["Si", 0.1, 0.7, 0.2691], ["C", 0.25, 0.25, 0.2354], ["C", 0.35, 0.95, 0.2354], ["C", 0.45, 0.65, 0.2354], ["C", 0.55, 0.35, 0.2354], ["C", 0.65, 0.05, 0.2354], ["C", 0.75, 0.75, 0.2354], ["C", 0.85, 0.45, 0.2354], ["C", 0.95, 0.15, 0.2354], ["C", 0.05, 0.85, 0.2354], ["C", 0.15, 0.55, 0.2354], ["Si", 0.1, 0.2, 0.2018], ["Si", 0.2, 0.9, 0.2018], ["Si", 0.3, 0.6, 0.2018], ["Si", 0.4, 0.3, 0.2018], ["Si", 0.5, 1.0, 0.2018], ["Si", 0.6, 0.7, 0.2018], ["Si", 0.7, 0.4, 0.2018], ["Si", 0.8, 0.1, 0.2018], ["Si", 0.9, 0.8, 0.2018], ["Si", 1.0, 0.5, 0.2018], ["C", 0.15, 0.05, 0.1682], ["C", 0.45, 0.15, 0.1682], ["C", 0.35, 0.45, 0.1682], ["C", 0.65, 0.55, 0.1682], ["C", 0.55, 0.85, 0.1682], ["C", 0.85, 0.95, 0.1682], ["C", 0.75, 0.25, 0.1682], ["C", 0.05, 0.35, 0.1682], ["C", 0.95, 0.65, 0.1682], ["C", 0.25, 0.75, 0.1682], ["Si", 0.0, 0.0, 0.1345], ["Si", 0.3, 0.1, 0.1345], ["Si", 0.2, 0.4, 0.1345], ["Si", 0.5, 0.5, 0.1345], ["Si", 0.4, 0.8, 0.1345], ["Si", 0.7, 0.9, 0.1345], ["Si", 0.6, 0.2, 0.1345], ["Si", 0.9, 0.3, 0.1345], ["Si", 0.8, 0.6, 0.1345], ["Si", 0.1, 0.7, 0.1345], ["C", 0.25, 0.25, 0.1009], ["C", 0.35, 0.95, 0.1009], ["C", 0.45, 0.65, 0.1009], ["C", 0.55, 0.35, 0.1009], ["C", 0.65, 0.05, 0.1009], ["C", 0.75, 0.75, 0.1009], ["C", 0.85, 0.45, 0.1009], ["C", 0.95, 0.15, 0.1009], ["C", 0.05, 0.85, 0.1009], ["C", 0.15, 0.55, 0.1009], ["Si", 0.0989, 0.1993, 0.0679], ["Si", 0.1948, 0.8998, 0.0662], ["Si", 0.3018, 0.5991, 0.0663], ["Si", 0.4059, 0.2997, 0.0661], ["Si", 0.5009, 0.999, 0.0681], ["Si", 0.5989, 0.6993, 0.068], ["Si", 0.6947, 0.4004, 0.0665], ["Si", 0.8001, 0.1001, 0.0669], ["Si", 0.9051, 0.8006, 0.0667], ["Si", 0.0011, 0.5002, 0.0685], ["C", 0.1447, 0.0518, 0.032], ["C", 0.4538, 0.1459, 0.0331], ["C", 0.3612, 0.4492, 0.0308], ["C", 0.6476, 0.5529, 0.0329], ["C", 0.5497, 0.8489, 0.0354], ["C", 0.8575, 0.9504, 0.0324], ["C", 0.7423, 0.2507, 0.0325], ["C", 0.0506, 0.3504, 0.0362], ["C", 0.9536, 0.6479, 0.034], ["C", 0.244, 0.7494, 0.0323], ["Si", 0.9892, 0.0358, 0.9963], ["Si", 0.3001, 0.0995, 0.0017], ["Si", 0.2055, 0.3853, 0.0034], ["Si", 0.502, 0.5326, 0.9947], ["Si", 0.395, 0.8129, 0.0026], ["Si", 0.7064, 0.8837, 0.0036], ["Si", 0.6071, 0.165, 0.998], ["Si", 0.8945, 0.3184, 0.004], ["Si", 0.8018, 0.6012, 0.0023], ["Si", 0.1049, 0.6682, 0.9986], ["O", 0.2302, 0.6317, 0.9083], ["O", 0.3622, 0.5247, 0.7675], ["O", 0.8374, 0.2258, 0.5943], ["O", 0.1246, 0.8765, 0.8878], ["O", 0.934, 0.7738, 0.6413], ["O", 0.8756, 0.4034, 0.6563], ["O", 0.6047, 0.3257, 0.8833], ["Si", 0.2829, 0.208, 0.509], ["O", 0.0677, 0.3494, 0.5967], ["O", 0.7522, 0.8121, 0.8669], ["O", 0.2708, 0.1635, 0.8251], ["O", 0.3314, 0.8343, 0.7156], ["Si", 0.6291, 0.0234, 0.6857], ["O", 0.259, 0.3826, 0.8744], ["O", 0.0543, 0.7385, 0.9564], ["O", 0.6879, 0.723, 0.5705], ["O", 0.9732, 0.6574, 0.4276], ["O", 0.2896, 0.3565, 0.5352], ["O", 0.5593, 0.447, 0.4461], ["Si", 0.6383, 0.0025, 0.7703], ["O", 0.1561, 0.5206, 0.9789], ["Si", 0.218, 0.5755, 0.7858], ["Si", 0.0165, 0.3388, 0.767], ["O", 0.4143, 0.1212, 0.5249], ["O", 0.2926, 0.1932, 0.7444], ["Si", 0.4544, 0.2029, 0.7339], ["Si", 0.0748, 0.6855, 0.6291], ["O", 0.0435, 0.4477, 0.5241], ["O", 0.0387, 0.3646, 0.7179], ["Si", 0.555, 0.1844, 0.9048], ["Si", 0.605, 0.57, 0.4756], ["O", 0.2523, 0.6239, 0.8318], ["O", 0.2701, 0.7523, 0.4327], ["O", 0.1981, 0.9575, 0.7761], ["Si", 0.8018, 0.5282, 0.7724], ["O", 0.6222, 0.9247, 0.5133], ["Si", 0.4642, 0.9658, 0.5281], ["O", 0.8314, 0.494, 0.5835], ["Si", 0.5925, 0.4816, 0.9007], ["O", 0.1806, 0.6689, 0.5046], ["O", 0.3477, 0.9551, 0.9776], ["O", 0.116, 0.4467, 0.7902], ["Si", 0.4928, 0.7965, 0.717], ["O", 0.938, 0.1861, 0.9777], ["Si", 0.9623, 0.4834, 0.6918], ["O", 0.4927, 0.1157, 0.6931], ["Si", 0.2053, 0.1217, 0.7815], ["O", 0.9728, 0.6571, 0.8815], ["O", 0.5332, 0.133, 0.7732], ["Si", 0.8337, 0.0751, 0.6143], ["O", 0.8505, 0.4586, 0.9783], ["O", 0.6638, 0.0188, 0.978], ["O", 0.0511, 0.1831, 0.779], ["Si", 0.0604, 0.6094, 0.5342], ["O", 0.851, 0.9487, 0.4253], ["O", 0.1722, 0.8213, 0.6375], ["O", 0.268, 0.2045, 0.4603], ["O", 0.9088, 0.6737, 0.5273], ["Si", 0.1858, 0.8473, 0.739], ["Si", 0.661, 0.8831, 0.5619], ["O", 0.6369, 0.5213, 0.7726], ["O", 0.0138, 0.9799, 0.9499], ["Si", 0.7764, 0.6019, 0.55], ["O", 0.503, 0.9246, 0.5764], ["O", 0.7251, 0.6383, 0.4475], ["O", 0.731, 0.5563, 0.8862], ["O", 0.978, 0.0394, 0.6381], ["Si", 0.0368, 0.8991, 0.658], ["O", 0.2518, 0.2441, 0.978], ["O", 0.4405, 0.6787, 0.9764], ["O", 0.5571, 0.8541, 0.4246], ["Si", 0.3152, 0.7319, 0.4839], ["O", 0.0378, 0.3514, 0.4256], ["O", 0.6429, 0.0552, 0.8881], ["O", 0.7511, 0.2473, 0.425], ["O", 0.317, 0.4538, 0.4258], ["O", 0.5605, 0.2227, 0.9536], ["Si", 0.3027, 0.5435, 0.8727], ["O", 0.7294, 0.0005, 0.8113], ["O", 0.7912, 0.9673, 0.5789], ["O", 0.905, 0.0323, 0.8744], ["Si", 0.0953, 0.7261, 0.9078], ["O", 0.1018, 0.6327, 0.5826], ["Si", 0.0425, 0.0144, 0.9018], ["O", 0.8406, 0.6287, 0.811], ["O", 0.139, 0.0331, 0.4259], ["O", 0.4689, 0.1419, 0.4251], ["O", 0.4661, 0.5567, 0.8779], ["O", 0.5549, 0.8583, 0.7608], ["Si", 0.904, 0.3695, 0.6081], ["O", 0.1301, 0.1525, 0.8949], ["O", 0.067, 0.903, 0.7073], ["O", 0.7244, 0.0291, 0.7275], ["Si", 0.7564, 0.9763, 0.8603], ["O", 0.1298, 0.1755, 0.5313], ["O", 0.7527, 0.7436, 0.978], ["Si", 0.263, 0.2163, 0.8723], ["O", 0.5027, 0.3573, 0.7233], ["O", 0.4614, 0.654, 0.4842], ["Si", 0.1282, 0.3322, 0.55], ["O", 0.8671, 0.5675, 0.7261], ["O", 0.8609, 0.3744, 0.7809], ["Si", 0.8231, 0.6634, 0.8603], ["O", 0.5665, 0.4795, 0.9507], ["O", 0.7121, 0.0786, 0.6474], ["O", 0.1494, 0.6982, 0.7588], ["O", 0.3453, 0.8798, 0.5039], ["O", 0.5138, 0.6334, 0.7108], ["O", 0.5758, 0.8675, 0.6793], ["Si", 0.5041, 0.5083, 0.7433], ["O", 0.6751, 0.5239, 0.5181], ["O", 0.0781, 0.5695, 0.6654], ["O", 0.396, 0.1551, 0.895]]}, "definitions": "The barrier for holes is the channel's valence edge less the insulator's, and that for electrons is the insulator's conduction edge less the channel's. By our own rule, the glass's valence edge passes over one filled level for every 20 anions, which in oxides usually puts it 0.2 to 0.7 eV under the highest, and with nitrogen can put it further. Its conduction edge passes over up to as many empty levels that are spread over fewer than ten atoms.", "run_times": ["r²SCAN and HSE06 on the channel's crystal in our DFT code (8 atoms): 9 s on 16 vCPUs (AMD EPYC).", "melt, quench and vibrations of the glass with PET-MAD, 6 runs (117 atoms): 2,438 to 2,602 s each on 4 vCPUs (AMD EPYC).", "r²SCAN relaxation of the glass in our DFT code, 6 runs (117 atoms): 114 to 294 s each on 16 vCPUs (AMD EPYC, Intel Xeon).", "levels of the glass in our DFT code, once with HSE06 and twice with dielectric-dependent PBE0, 6 runs (117 atoms): 205 to 374 s each on 16 vCPUs (AMD EPYC, Intel Xeon).", "melt and quench of the insulator on the channel with PET-MAD, 10 runs (243 atoms): 647 to 1,453 s each on 16 vCPUs (AMD EPYC, Intel Xeon).", "r²SCAN relaxation of the stack in our DFT code, 10 runs (243 atoms): 64 to 118 s each on 16 vCPUs (AMD EPYC, Intel Xeon)."]}